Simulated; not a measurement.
{"formula": "In7IrTaO8", "space_group": "F-43m", "property": "electric field gradients and quadrupole couplings", "method": {"name": "r²SCAN", "program": "dft", "known_error": "In our tests on 74 crystals, none a known magnet or with a U, 83 quadrupole couplings lay typically 10% from the measured ones, but small ones can be far off, and in four salts with nearly degenerate d orbitals Fe's Mössbauer splittings were mostly 1.6 to 3 times too large."}, "notes": ["The gradients are for atoms at rest. Vzz is the tensor's principal value of largest size. A coupling is the size of eQVzz/h, for the isotope's tabulated quadrupole moment Q (Stone, IAEA, INDC(NDS)-0833, 2021). A site's number counts its element's sites in the structure's order.", "Spin–orbit coupling is left out, which can move the gradients at and beside In, Ir and Ta. In our tests it moved some heavy elements' by next to nothing, and Bi's in Bi₂Se₃ by over half.", "The gradients are those of the magnetic state, whose order, uneven filling of the orbitals or slight distortion can give a site a gradient or an asymmetry that the structure's symmetry forbids. Where it makes a site's atoms differ, the largest is given. An NQR line leaves out the hyperfine field of that order, which would split it.", "The remaining notes are on the crystal's structure and ground state.", "Without a U, r²SCAN can turn an insulating oxide or halide with moments into a metal.", "r²SCAN can give a metal moments that are too large, or that the real one lacks, and can choose the wrong order."], "caution": "Some of these results are doubtful; see the notes after them.", "structure": {"cell": {"a": 10.354}, "sites": [["In", "4a", 0, 0, 0], ["In", "24g", 0.5022, 0.25, 0.25], ["Ir", "4c", 0.25, 0.25, 0.25], ["Ta", "4b", 0.5, 0.5, 0.5], ["O", "16e", 0.603, 0.603, 0.603], ["O", "16e", 0.8713, 0.8713, 0.8713]], "relaxed_in": "r²SCAN", "starting_structure": "a calculated one from the Open Quantum Materials Database"}, "values": {"sites": {"In1": {"Vzz_1e21_V_per_m2": 0.0}, "In2": {"Vzz_1e21_V_per_m2": -20.8, "asymmetry": 0.74, "Vzz_axis": "along ⟨100⟩", "isotope": "115In", "quadrupole_coupling_size_MHz": 387, "highest_NQR_line_MHz": 61.6}, "Ir": {"Vzz_1e21_V_per_m2": 0.0}, "Ta": {"Vzz_1e21_V_per_m2": 0.0}, "O1": {"Vzz_1e21_V_per_m2": -0.38, "asymmetry": 0.0, "isotope": "17O", "quadrupole_coupling_size_MHz": 0.232, "highest_NQR_line_MHz": 0.07}, "O2": {"Vzz_1e21_V_per_m2": 0.96, "asymmetry": 0.0, "isotope": "17O", "quadrupole_coupling_size_MHz": 0.595, "highest_NQR_line_MHz": 0.179}}}, "ground_state": {"method": "r²SCAN", "program": "dft", "energy_above_hull_meV_per_atom": 58, "magnetic_order": "ferromagnetic", "kind_of_order_is_decided_in_this_method": false}, "notes_on_the_results": {"notes": ["By Löwdin's projections, In2's p orbital along the axis of Vzz holds 0.61 electrons, and the two across it 0.40 each on average. These counts move charge from anions to cations, so they compare only between sites with like neighbours, and to about 0.03 electron. In our tests such counts followed large changes of a gradient, but not always those of about 10%.", "At O1 and O2, a coarser mesh of k-points may change the gradient by up to a quarter, or by 0.04 × 10²¹ V/m² where it is small.", "The remaining notes are on the crystal's structure and ground state.", "The magnetic order is undecided, since the lowest states are too close to rank with confidence.", "The ground state's Fermi level lies about 1.1 eV above a gap of about 0.8 eV, with 1 electron between them for every 17 atoms."]}, "run_times": {"this_property": ["r²SCAN single point with electric field gradients, 2 runs (17 atoms, spin-polarised): 18 s (7×7×7 k-mesh) and 31 s (9×9×9 k-mesh) on 16 vCPUs (AMD EPYC).", "r²SCAN single point (17 atoms, 7×7×7 k-mesh, spin-polarised): 29 s on 16 vCPUs (AMD EPYC).", "Together these used 21 vCPU-minutes."]}}